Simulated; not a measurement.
{"formula": "K2Cu(SO4)Cl2", "space_group": "Pnma", "property": "magnetic ground state among collinear orders", "method": {"name": "r²SCAN+U (U = 3 eV on Cu)", "program": "dft", "known_error": "It can choose the wrong order, or give one to a crystal that really has none, and on three antiferromagnets of divalent Cu in our tests, r²SCAN with a U made the strongest coupling 1.3 to 1.9 times the measured one. Its competing phases and elements may have used any of our builds. Put on one zero, their energies agreed within 0.13 meV per atom in nine of ten, but about one magnetic run in fifty ended in another state."}, "notes": ["The moments are spins alone, and a site's is that within a sphere whose radius is about 0.4 of its atom's shortest bond.", "A label such as Cl1 counts that element's sites, in the structure's order.", "In our tests on ten oxides and oxychlorides of divalent Cu, the gap in r²SCAN with a U missed measured ones by 0.4 eV on average, and was from 1.0 too narrow to 0.4 too wide."], "caution": "Some of these results are doubtful; see the notes after them.", "structure": {"cell": {"a": 7.749, "b": 6.046, "c": 16.419}, "sites": [["K", "4c", 0.1175, 0.25, 0.2126], ["K", "4c", 0.1177, 0.25, 0.5954], ["Cu", "4c", 0.1196, 0.25, 0.9601], ["S", "4c", 0.1291, 0.25, 0.8016], ["Cl", "4c", 0.3389, 0.25, 0.0503], ["Cl", "4c", 0.3974, 0.25, 0.4527], ["O", "4c", 0.2754, 0.25, 0.8622], ["O", "4c", 0.4732, 0.25, 0.6429], ["O", "8d", 0.1323, 0.0507, 0.7511]], "relaxed_in": "r²SCAN+U (U = 3 eV on Cu)", "starting_structure": "a measured one from the Crystallography Open Database"}, "values": {"magnetic_order": "ferromagnetic", "kind_of_order_is_decided_in_this_method": false, "net_moment_μB_per_formula_unit": 1.0, "magnetisation_T": 0.061, "site_moments_μB": {"Cu": 0.64, "Cl1": 0.07, "Cl2": 0.06, "O1": 0.07, "O2": 0.07}, "list_of_orders": [{"order": "spins opposed in all of the Cu–Cu pairs at 3.78 Å, none at 6.75 Å and half at 7.91 Å", "energy_meV_per_magnetic_atom": -0.5}, {"order": "spins opposed in half of the Cu–Cu pairs at 3.78 Å, half at 6.75 Å and half at 7.91 Å", "energy_meV_per_magnetic_atom": -0.4}, {"order": "spins opposed in none of the Cu–Cu pairs at 3.78 Å, all at 6.75 Å and half at 7.91 Å", "energy_meV_per_magnetic_atom": -0.4}, {"order": "spins opposed in all of the Cu–Cu pairs at 3.78 Å, all at 6.75 Å and all at 7.91 Å", "energy_meV_per_magnetic_atom": -0.1}, {"order": "parallel spins", "energy_meV_per_magnetic_atom": 0}]}, "ground_state": {"method": "r²SCAN+U", "program": "dft", "energy_above_hull_meV_per_atom": 0}, "notes_on_the_results": {"notes": ["By their coarse meshes of k-points, the list's energies can be several meV off.", "The lowest orders that were compared lie within 1 meV per magnetic atom of each other, so in this method the crystal would order only below about 10 K, if at all, unless other pairs of spins couple more strongly.", "The magnetic order is undecided, since the lowest states are too close to rank with confidence. One of them has opposed spins and no net moment, and the values are for another.", "No state is clearly lower than this one, of those found from 12 collinear starts. The list's distances and energies, per Cu, are from rougher runs with fewer k-points, on the structure relaxed from parallel spins. With the full k-points, and relaxed only where that promised a gain, the best other state lies 0.5 meV per Cu lower. That is so slight that parallel spins are shown by convention. The gap depends on the order: in r²SCAN+U and on the same k-points, another state, with opposed spins and no net moment, has a gap that is 0.12 eV wider. The list leaves out further states, from −0.1 up.", "The electrons with a U may settle in several states, and this is the lowest that a search found in this cell."]}}